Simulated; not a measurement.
{"film": "amorphous In–Ga–Zn oxide (In:Ga:Zn = 1:1:4)", "defect": "an oxygen vacancy", "series": "Oxygen vacancies in amorphous In–Ga–Zn oxide (In:Ga:Zn = 1:1:4), from site to site", "method": "Plane-wave PAW DFT in our DFT code, at the one k-point (¼, ¼, ¼) and at the film's own fixed lattice. r²SCAN found the structures, with the middle of a smooth cutoff at 330 eV in the searches and then at 540 eV. HSE06, DD-PBE0 and HISS are single points at those structures, at 510 eV. DD-PBE0 has 1/ε∞ = 0.272 of exact exchange, by the film's calculated ε∞, and HISS is a double range-separated hybrid. An even number of electrons was relaxed without spin, and then tested for a lower magnetic state in r²SCAN, but in the hybrids only at saddles with a narrow gap. \"HSE06, relaxed\" is no single point, but has each structure converged again in HSE06. At each charge DFT relaxed starting structures about the site, and for a full shell that stayed there a learned potential proposed more. The lowest form at the site was taken, which needn't be the lowest in the cell. Where hops were searched, it then settled, step by step, into any lower minimum that it reaches with its electrons kept, either over less than 0.2 eV or, if that minimum is no hop away, by a way no higher than its lowest hop. Values are for the settled form unless they say otherwise. A vacancy lies at that O site of the perfect film which is left over when all O are matched to those by the least movement, so it can move while trapped electrons stay on some of the same metals. An ionised one often settles at another site, and its main level then includes that move. Annealing, which wasn't done, would let an ionised one find lower sites and the glass close up further about it, and so raise its levels. A formation energy has the Fermi level at the conduction edge, counts O from ½O₂ and H from ½H₂ at rest, and has Kumagai and Oba's correction for a charge's images. A level (q/q′) is the Fermi level at which those charges tie. Levels are counted from the same method's conduction edge in the perfect cell, with its atoms at rest, so a negative one is in the gap and a positive one in the band. That edge is at Γ, from a 2×2×2 mesh. Electrons that spread over more than a quarter of the atoms are the band's, and give no value. Atoms' shares and charges, lengths and harmonic wavenumbers are r²SCAN's. A free energy adds the ideal gas and three modes for each atom that comes or goes, and no other change in the film's vibrations or edges. To see whether the glass itself had relaxed, each full shell's form was undone, with any missing O put back in the best of up to 25 holes. A form one hop away wasn't, and may include such a gain. It's the end of one of the lowest few hops, and others may end lower. In, Ga and Zn count as bonded to O within 2.65, 2.35 and 2.5 Å, and to H within 2.45, 2.2 and 2.25. A bond to O is broken or made if it passes that by 0.15 Å on both sides. Coordinates are in Å from the O, the vacant site, the H or the middle of two H.", "film's_making": "The film is modelled by 6 cubic, periodic and stoichiometric cells of 156 atoms, with no surface and no hydrogen of their own. A learned potential cooled each from a melt, at 10 K/ps from 1,900 to 700 K, at no pressure. 2 more of this film's cells were dropped for beginning to crystallise. r²SCAN relaxed the cells to zero pressure, though a cube keeps a shear stress of about 1 GPa, and aged them: it put a vacancy (neutral, and +2) or a proton at each O, or a hydride beside each metal atom, relaxed, undid that and relaxed again, and kept any form that was over 0.04 eV lower with no O–O or metal–metal bond. A wider search can still find lower ones. A sputtered or ALD film isn't made so, and its structure may differ.", "known_errors": "At 34 sites r²SCAN's search was repeated with twice the effort and another seed. Of their 60 forms, 49 kept their energy within 0.05 eV. Seven came out lower, by up to 0.4 eV (about 30% of r²SCAN's gap), and four higher, by up to 0.75. Forms in five compositions were relaxed again in cells eight times as large, in r²SCAN at the lower cutoff and with no new search. Some bare vacancies then gave their electrons to the band, and fell by 0.4 to 1.5 eV (30% of r²SCAN's gap or more), so the small cell can hold forms that a film wouldn't. They were all three neutral ones whose filled level lay within 0.3 eV of the conduction edge, three of 13 from there to 0.7, and seven of nine at +1 within 0.6, but none of 13 deeper forms. With electrons kept at the defect, 39 levels moved by 0.05 eV (root mean square; 4% of that gap), and 81 formation energies by 0.06, but 20 others, in which more than five atoms move over 0.5 Å, by 0.18 (15%). At the same structures, 16 r²SCAN levels differed in VASP by 0.04 eV, and 40 formation energies by 0.07 (root mean squares; 3 and 5% of the gap). From each method's conduction edge, 29 levels lay on average 0.57 eV higher in r²SCAN than in the RPA with G₀W₀'s edge, and 0.40 higher in HSE06 (19 and 14% of G₀W₀'s gap). DD-PBE0's and HISS's differed from the RPA's by 2 and 5% of it (root mean squares), though their gaps are 17% wider. Where the ionised vacancy barely stays at its site, how far it settles depends on the search. ", "lab_check": "We found no measured thermodynamic level or formation energy of this defect in an amorphous film, so those and their trends with composition are unchecked. In crystalline ZnO, each method makes the vacancy deep, with no stable +1 charge, as is observed. Its filled level's depth there was 32% (1.0 eV) less than its absorption peak's energy in HSE06, which misses our bar of 0.8 eV, and 9 to 11% less in DD-PBE0 and HISS. With no bar set, 53 neutral vacancies' filled levels in amorphous InGaZnO₄ were compared with the mean optical depths of states in two sorts of transistor, which were put down to vacancies only by comparison with DFT. On average HSE06's were 17 and 31% too shallow, DD-PBE0's 36 and 13% too deep, and HISS's within 15%. HSE06's gap of amorphous InGaZnO₄ is 21% under measured ones, and DD-PBE0's and HISS's are 8 to 9% over.", "cell": {"atoms": "In12 Ga12 Zn48 O84", "side_Å": 12.51, "film's_density_g/cm³": 5.7}, "site": "cell 6, site 108 (InZn2), an O that was chosen at random, apart from its cell's others", "that_O_in_the_perfect_film": {"its_metals_(and_how_many_O_each_has)": "Zn at 1.92 Å (4 O), Zn at 1.92 Å (4 O), In at 2.07 Å (4 O)", "Bader_charge_e": -1.28, "electron's_potential_energy_over_the_mean_at_O_eV": 0.07, "atoms_within_3.5_Å_xyz": "O 0.00 0.00 0.00; Zn -1.52 -0.15 1.15; Zn 0.69 -1.80 -0.02; In -0.02 0.77 -1.93; In 1.46 0.22 2.44; Zn 1.12 2.64 0.07; O -0.34 -0.79 2.75; O 1.91 1.66 -1.52; O 2.37 -1.44 1.15; O 1.95 -1.76 -1.52; O -2.68 1.35 0.95; O 2.31 1.78 1.38; O -1.83 1.73 -2.07; O -2.53 -1.81 1.03; O -0.57 3.34 0.50; Zn -2.15 2.70 -0.40"}, "cell's_gap_eV": {"r²SCAN": 1.17, "HSE06": 2.35, "DD-PBE0": 3.26, "HISS": 3.24, "HSE06, relaxed": 2.42}, "calculated_static_permittivity_in_the_correction": 12.2, "charges": [{"charge": "+2", "starting_structures": "28, of which 4 went to another place or bonding", "film's_change": {"furthest_move": "O by 1.39 Å", "move_over_0.5_Å": "2 O, 1 In, 1 Ga and 2 Zn", "bonds_broken": "1 Ga–O and 2 Zn–O", "bonds_made": "2 In–O, 1 Ga–O and 1 Zn–O"}, "atoms_within_3.5_Å_xyz": "Zn -1.51 0.13 1.20; O -0.54 2.00 0.77; Zn 0.81 -2.07 0.14; Zn 1.18 2.33 -0.03; O -0.31 -0.62 2.63; O 2.20 -1.23 1.12; O 1.65 1.55 -1.75; In 1.62 0.23 2.56; O 1.92 -1.86 -1.44; O -2.42 -1.68 0.98; O -3.01 1.12 0.54; O 2.42 1.82 1.45; In -0.08 1.58 -3.00; Zn -2.14 2.62 -0.34", "formation_energy_eV": {"r²SCAN": 3.29, "HSE06": 3.61, "DD-PBE0": 4.43, "HISS": 4.74, "HSE06, relaxed": 3.67}, "of_which_the_images'_correction_in_r²SCAN_eV": 0.34}, {"charge": "+1", "starting_structures": "6, of which 2 gave electrons to the conduction band", "trapped_electrons": {"of_the_highest_filled_level": "Zn with 3 O has 23% (and gains 0.30 e), Zn with 3 O has 21% (and gains 0.28 e)", "closest_of_those_metals": "Zn–Zn at 2.71 Å, against 3.00 in the perfect film"}, "film's_change": {"furthest_move": "In by 1.10 Å", "move_over_0.5_Å": "1 In, 3 O, 4 Zn and 1 Ga", "bonds_broken": "2 In–O, 1 Ga–O and 5 Zn–O", "bonds_made": "3 In–O, 1 Ga–O and 4 Zn–O"}, "trapped_electrons'_Kohn–Sham_level_eV": {"r²SCAN": -0.49, "HSE06": -1.07, "DD-PBE0": -1.89, "HISS": -1.61, "HSE06, relaxed": -1.08}, "formation_energy_eV": {"r²SCAN": 3.62, "HSE06": 3.61, "DD-PBE0": 4.04, "HISS": 4.28, "HSE06, relaxed": 3.65}, "of_which_the_images'_correction_in_r²SCAN_eV": 0.07}, {"charge": "0", "starting_structures": "38, of which 6 gave electrons to the conduction band", "trapped_electrons": {"of_the_highest_filled_level": "Zn with 3 O has 12% (and gains 0.39 e), In with 3 O has 12% (and gains 0.52 e), Zn with 3 O has 10% (and gains 0.32 e)", "closest_of_those_metals": "Zn–Zn at 2.53 Å, against 3.00 in the perfect film"}, "film's_change": {"furthest_move": "Ga by 0.75 Å", "move_over_0.5_Å": "1 Ga and 3 Zn", "bonds_broken": "1 Ga–O and 3 Zn–O", "bonds_made": "1 Ga–O and 2 Zn–O"}, "atoms_within_3.5_Å_xyz": "Zn -1.37 -0.28 0.80; Zn 0.57 -1.63 -0.10; In -0.34 0.42 -1.70; O 1.48 1.53 -1.57; O 2.12 -1.26 1.11; O -0.37 -0.64 2.65; Zn 1.16 2.60 0.00; O -2.54 1.26 0.91; In 1.57 0.22 2.54; O 1.93 -1.80 -1.49; O -2.54 -1.84 0.99; O 2.33 1.86 1.44; O -1.90 1.74 -2.10; O -0.55 3.33 0.49; O -0.24 -3.46 -0.13; Zn -2.14 2.72 -0.42", "trapped_electrons'_Kohn–Sham_level_eV": {"r²SCAN": -1.01, "HSE06": -1.79, "DD-PBE0": -2.63, "HISS": -2.42, "HSE06, relaxed": -1.75}, "formation_energy_eV": {"r²SCAN": 3.09, "HSE06": 2.89, "DD-PBE0": 2.93, "HISS": 3.23, "HSE06, relaxed": 2.89}}], "level_(+2/0)_from_the_conduction_edge_eV": {"r²SCAN": -0.1, "HSE06": -0.36, "DD-PBE0": -0.75, "HISS": -0.75, "HSE06, relaxed": -0.39}, "stable_charge_at_the_conduction_edge,_before_any_hop": {"r²SCAN": "0", "HSE06": "0", "DD-PBE0": "0", "HISS": "0", "HSE06, relaxed": "0"}, "those_methods_agree_on_it": true, "levels_with_every_charge_at_the_chosen_site_eV": {"(+2/+1)": {"r²SCAN": 0.33, "HSE06": 0.0, "DD-PBE0": -0.39, "HISS": -0.46, "HSE06, relaxed": -0.01}, "(+1/0)": {"r²SCAN": -0.53, "HSE06": -0.72, "DD-PBE0": -1.1, "HISS": -1.05, "HSE06, relaxed": -0.76}}, "correlation_energy_U_there,_the_second_electron's_level_less_the_first's_eV": {"r²SCAN": -0.86, "HSE06": -0.72, "DD-PBE0": -0.71, "HISS": -0.59, "HSE06, relaxed": -0.75}, "notes": ["At charge +1, in r²SCAN, the highest filled level lies over the conduction edge or within 0.6 eV of it, so in a larger cell the band may take its electrons."], "note_on_the_runs": "A run of rough relaxations has up to four, with the time of all and the steps of the longest.", "run_times": ["rough r²SCAN relaxations of a search, in our DFT code, 40 runs (155 to 156 atoms): 63 to 780 s each on 8 vCPUs (AMD EPYC, Intel Xeon).", "relaxations with a learned potential, and not DFT, 2 runs (155 atoms): 5 s each on one shared H100.", "r²SCAN relaxation and single point, in our DFT code, 3 runs (155 atoms): 218 to 383 s each on 8 vCPUs (AMD EPYC).", "single points in HSE06, DD-PBE0, HISS, with the search for lower states, in our DFT code, 3 runs (155 to 156 atoms): 38 to 55 s each on one H200.", "HSE06 relaxation and single point, in our DFT code, 3 runs (155 to 156 atoms): 23 to 38 s each on one H200.", "rough r²SCAN relaxations of a search, in our DFT code, 5 runs (155 to 156 atoms): 109 to 316 s each on 4 vCPUs (AMD EPYC, Intel Xeon).", "single points in HSE06, DD-PBE0, HISS, with the search for lower states, in our DFT code (155 atoms): 128 s on one H100.", "HSE06 relaxation and single point, in our DFT code (155 atoms): 75 s on one H100.", "the molecule O₂ in each method, in our DFT code (2 atoms): 50 s on one H200.", "r²SCAN force constants by finite differences, in our DFT code (156 atoms): 272 s on 8 vCPUs (AMD EPYC).", "r²SCAN relaxation and single point, in our DFT code (156 atoms): 14 s on one H200.", "single points in r²SCAN, HSE06, DD-PBE0, HISS, with the search for lower states, in our DFT code (156 atoms): 92 s on one H200.", "single points in HSE06, with the search for lower states, in our DFT code (156 atoms): 33 s on one H200."]}